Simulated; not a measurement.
{"formula": "KNa3Br4", "space_group": "Cmmm", "property": "orbital make-up of the electronic states", "method": {"name": "r²SCAN+rVV10, with Löwdin's projections of the states", "program": "our DFT code", "known_error": "In our tests on 61 crystals, our DFT code and VASP agreed within 0.05 eV on a centre and 1 point on a share nine times in ten, but another choice of orbitals often changes a share by 10 to 60% of itself, and typically moves a centre by 0.1 eV, or by 0.3 for an early metal's d and 0.7 for a metal's p."}, "notes": ["Our DFT code projects the states on free atoms' orbitals, made orthogonal by Löwdin's method, and our own script averages over energy, so counts and shares are approximate.", "A shell's centre is the mean energy of the middle 80% of its filled states, over all its element's atoms, and its marks are the means around their 10% and 90% points. Its count includes its share of the bonds, so a formally empty shell has one too.", "Energies are from the valence-band top, and states are counted down to −17 eV. A shell may have gaps between its marks, so its centre is a mean and needn't be a level. Weight in a distant band can pull a mark far out, and the centre too.", "The shares of the highest filled and the lowest empty state are means over any states that are degenerate with them. Those within 0.3 eV can differ, since a flatter band nearby can outweigh that state.", "These states are calculated without spin–orbit coupling, which would split Br 4p.", "The remaining notes are on the crystal's structure and ground state.", "The gap of a halide in r²SCAN+rVV10 is typically 25 to 35% too narrow, by our tests."], "caution": "Some of these results are doubtful; see the notes after them.", "values": {"filled_shells": {"K 3p": {"electrons_per_atom": 6.0, "centre_eV": -11.33, "lower_mark_eV": -11.6, "upper_mark_eV": -11.3}, "Br 4p": {"electrons_per_atom": 5.8, "centre_eV": -0.79, "lower_mark_eV": -1.6, "upper_mark_eV": -0.2}}, "shares_within_0.3_eV_of_the_valence_band_top_percent": {"Br 4p": 99, "the rest": 1}, "shares_within_0.3_eV_of_the_conduction_band_bottom_percent": {"Br 4p": 3, "the rest": 97}, "shares_of_the_highest_filled_state_percent": {"Br 4p": 99, "the rest": 1}, "shares_of_the_lowest_empty_state_percent": {"the rest": 100}}, "structure": {"cell": {"a": 8.62, "b": 12.148, "c": 4.278}, "sites": [["K", "2a", 0, 0, 0], ["Na", "2b", 0.5, 0, 0], ["Na", "4f", 0.25, 0.25, 0.5], ["Br", "4h", 0.2684, 0, 0.5], ["Br", "4i", 0, 0.259, 0]], "relaxed_in": "r²SCAN+rVV10", "starting_structure": "a calculated one from the Alexandria database"}, "ground_state": {"method": "r²SCAN+rVV10", "program": "our DFT code", "energy_above_hull_meV_per_atom": 19, "magnetic_order": "none"}, "notes_on_the_results": {"notes": ["The highest energy at which K 3p holds most of the states is −11.20 eV, and the next band begins 9.20 eV above that.", "The rest of the states lies in shells that aren't named, such as most elements' outer s, or in no orbital, as between the atoms. At the conduction-band bottom it is so large that the named shells are a poor description. Most metals' empty p shells aren't projected on, so their neighbours' counts and shares take in part of that weight."]}, "run_times": {"this_property": ["Our DFT code, r²SCAN+rVV10 single point with density of states (8 atoms, 96 k-points, 832-point k-mesh for the density of states): 14 s on 16 vCPUs (Intel Xeon)."]}}